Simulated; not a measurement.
{"formula": "La2Rh3Cu7", "space_group": "P2/m", "property": "optical response and colour of a metal", "method": {"name": "r²SCAN", "program": "dft", "known_error": "In our tests on 21 metals, its reflectance near 633 nm missed the measured one by 4 percentage points in the median, but by 19 to 28 in copper, TiN and AuAl₂, and in an earlier test by 38 in VN."}, "notes": ["The spectrum is that of independent particles, without local fields or spin–orbit coupling. The free electrons' damping isn't calculated, but taken as 0.1 eV. The transitions between bands are smeared by 0.1 eV, and their lifetimes, which would smooth peaks and dips, are left out.", "A reflectance is a flat surface's at normal incidence, and the colour is that of its mirror reflection in daylight. They and ε are means over polarisations. The film is free-standing and has that mean ε, and the sunlight is AM1.5G. The sphere is far smaller than the wavelength, and a value for a range is a mean over photon energy.", "r²SCAN puts the filled d bands of Cu too high, so any transitions from them begin too low, in a true metal by some tenths of an eV. r²SCAN misplaces the f levels of La, so the transitions from or to them are unreliable.", "The lowest plasmon is taken as the first energy at which ε₁ rises through zero with an ε₂ under 2, or under 5 if that zero is sharp. The strongest peak of energy loss can lie far higher. Over 8 eV ε₁ often grazes zero, so the plasmon can be many eV wide, and another zero could have counted. Its energy hasn't been tested against measurement."], "structure": {"cell": {"a": 5.088, "b": 4.03, "c": 9.281, "beta": 92.09}, "sites": [["La", "2m", 0.2414, 0, 0.2429], ["Rh", "1b", 0, 0.5, 0], ["Rh", "2n", 0.2585, 0.5, 0.7441], ["Cu", "1e", 0.5, 0.5, 0], ["Cu", "1f", 0, 0.5, 0.5], ["Cu", "1h", 0.5, 0.5, 0.5], ["Cu", "2m", 0.252, 0, 0.574], ["Cu", "2m", 0.2633, 0, 0.9166]], "relaxed_in": "r²SCAN", "starting_structure": "a guess, made by putting other elements into another crystal's structure, and relaxing or resizing it with learned potentials"}, "values": {"unscreened_plasma_energy_of_free_electrons_eV": 3.6, "least_unscreened_plasma_energy_over_polarisations_eV": 2.65, "polarisation_of_plasmon_and_onset": "in the direction in which the crystal conducts best", "lowest_plasmon_eV": 9.32, "interband_onset_eV": null, "reflectance_percent": {"450 nm": 55, "550 nm": 61, "633 nm": 63, "650 nm": 63}, "permittivity_at_633_nm": {"ε1": -6.6, "ε2": 25}, "interband_ε2": {"0.5 eV": 46, "0.75 eV": 39, "1 eV": 38, "1.25 eV": 36, "1.5 eV": 35, "2 eV": 24, "3 eV": 13, "5 eV": 6.3}, "plasmonic_quality_−ε1/ε2_at_633_nm": 0.26, "colour_CIELAB": {"L*": 82, "a*": 0, "b*": 5, "C*": 5}, "sunlight_absorbed_by_an_opaque_piece_percent": 39, "daylight_through_a_10_nm_film_percent": 22, "width_of_hyperbolic_range_eV": 0.0, "absorption_of_a_small_sphere_in_water_um2_per_um3": {"400 to 700 nm": 16, "700 to 1350 nm": 3.8}, "mean_interband_ε2_from_800_to_2500_nm": 38}, "ground_state": {"method": "r²SCAN", "program": "dft", "energy_above_hull_meV_per_atom": 2, "magnetic_order": "none"}, "notes_on_the_results": {"notes": ["The free electrons' plasma energy is 3.60 eV (4.7 along b, 3.1 at 13° from c and 2.6 at 11° from a). The plasmon is given for light polarised in the direction in which the crystal conducts best. That polarisation's ε₁ first rises through zero at 8.50 eV, but with an ε₂ of 2.3 that is too damped to count as a plasmon. With such a loss a zero counts only if its width is under a fifth of its energy, and this one's width is 6.81 eV. The lowest zero that is sharp, or has little loss, is the plasmon at 9.32 eV.", "For light polarised in the direction in which the crystal conducts best, the ε₂ of the transitions between bands is already over 1 at 0.3 eV, the lowest energy that is looked at, so no onset is given. A clear window, in which it stays under 1 just above the plasmon, is looked for only where the plasmon lies under 5 eV.", "At 633 nm, depending on the polarisation, the reflectance runs from 61 to 65%, a contrast of 4 points.", "The absorption of a small sphere of it in water has no strong, clear peak between 0.5 and 5 eV, but rises to 81 μm² per μm³ by 5 eV. The sphere's plasmon needs ε₁ near −3.5 and a small ε₂.", "From 0.42 eV to 1.72 eV, ε₁ is negative for one polarisation and positive for another. But to count as hyperbolic it has to be larger in size than ε₂ in both, and no such range is 0.05 eV wide. Within that stretch it comes nearest at 0.76 eV, where ε is −22 + 49i along b and 16 + 34i at 15° from a."]}, "run_times": {"this_property": ["r²SCAN single point with independent-particle optics (12 atoms, 324 k-points, 162-point k-mesh for the optics, 202 bands, k·p interpolation between the k-points): 62 s on 16 vCPUs (AMD EPYC)."]}}